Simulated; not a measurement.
{"material": "Al0.67Sc0.33N with Y on 8.33% of the cation sites, as a (0001) film at -3% biaxial strain", "series": ["Wurtzites with 4 Y on cation sites, in a cell of 48 formula units, as a film at -3% strain: the host changes", "Al0.67Sc0.33N with 4 X on cation sites, in a cell of 48 formula units, as a film at -3% strain: the element X changes", "Al0.67Sc0.33N with 4 Y on cation sites, in a cell of 48 formula units, as a film: the strain changes", "Al0.67Sc0.33N with n Y on cation sites, in a cell of 48 formula units, as a film at -3% strain: the number n changes"], "method": "Plane-wave PAW DFT in our DFT code, with static nuclei, in a neutral periodic cell of 48 formula units, Al28Sc16Y4N48. Structures were searched with the learned potential PET-MAD, which also proposed the steps, and relaxed on r²SCAN+rVV10's forces at the k-point (¼, ¼, ¼). Values in r²SCAN, PBEsol and LDA are each relaxed again in that functional, on its own lattice, and HSE06's are single points on the r²SCAN+rVV10 structures. Energies, gaps and charges are taken on four k-points that include Γ, after a search for lower electronic states, which also tries spin in the main method, and in the others if the gap is narrow. A gap is between the last filled and the first empty level there, a defect's included. The smooth cutoff is centred at 570 eV, or 510 eV in HSE06. The film is a bulk cell with no surfaces, whose plane is held at this strain from the same composition's stress-free wurtzite phase (positive is tensile). Its height is free. The cations are in one fixed quasi-random arrangement. Coordinations are Hoppe's effective ones, with their weighted bond lengths. The layered structure is the wurtzite's own cell, relaxed with each column's mean buckling held at zero, so it needn't be a minimum. Two cells' levels are lined up by the mean electrostatic potential at their N atoms. There is no vibrational, surface or interface energy.", "known_errors": ["The checks against measurements give mean differences, for r²SCAN+rVV10 unless another method is named. Our marks were set beforehand. A value's is in brackets, and changes between compositions or stresses have to be within 50% of their size, with 80% going the right way.", "The lattice constant a, against AlScN and GaScN films: 0.8% off on 13 values (mark 1%); the changes are 31% off; 9 of 9 go the right way. This met our marks.", "The ratio c/a, against AlScN, AlBN, GaScN and ZnMgO films: 0.9% off on 20 values (mark 1.5%); the changes are 33% off; 12 of 12 go the right way. This met our marks.", "The HSE06 gap, against AlScN, AlBN, AlYN and ZnMgO films: 12% off on 13 values (mark 10%); the changes are 39% off; 7 of 8 go the right way. This missed our marks.", "The dopant's share past which rock salt is lower than wurtzite, against where it first appears in films: 33% off on 4 values (mark 25%). This missed our marks. It's 49% against 35 to 40% in AlScN, 37% against 58% in ZnMgO, and 19% against 30% in AlCrN.", "Other dopants weren't checked, nor the effects of vacancies or strain.", "VASP's r²SCAN+rVV10 differs by 1% on 7 energies (of 339 meV per formula unit on average).", "In undoped crystals, on 33 energies (of 350 meV per formula unit on average), the differences from the RPA are 3% for r²SCAN+rVV10, 5% for r²SCAN, 9% for PBEsol, 6% for LDA and 4% for HSE06.", "A doped cell's stress-free phases are searched twice, the second time harder. So a lower form may remain.", "Another quasi-random arrangement of the dopants changed 36 energies between phases by 5% on average, and 27 meV per formula unit at most."], "changes": {"from": "Al0.67Sc0.33N with Y on 8.33% of the cation sites, as a (0001) film at 0% biaxial strain", "the wurtzite phase's gap, in eV": {"r²SCAN+rVV10": 0.05, "r²SCAN": 0.04, "PBEsol": 0.04, "LDA": 0.04, "HSE06": 0.08, "methods_agree_on_the_sign": "yes"}, "the wurtzite phase's last filled and first empty levels, in eV": {"HSE06": [-0.06, 0.01]}}, "phases": {"wurtzite": {"search": "PET-MAD relaxed 17 starts, of which 17 kept this phase, and r²SCAN+rVV10 refined 1.", "r²SCAN+rVV10": {"a_A": 3.227, "c_A": 5.205, "c_over_a": 1.613, "mean_u": 0.3839, "least_and_most_buckling_of_a_column_A": [0.38, 0.74], "volume_per_cation_site_A3": 23.47, "by_element": {"Al": {"coordination": 4.0, "bond_A": 1.895, "bader_charge_e": 2.49}, "Sc": {"coordination": 4.0, "bond_A": 2.064, "bader_charge_e": 1.86}, "Y": {"coordination": 4.0, "bond_A": 2.191, "bader_charge_e": 1.95}, "N": {"coordination": 3.7, "bond_A": 1.948, "bader_charge_e": -2.24}}, "mean_stress_in_the_plane_GPa": -8.5}, "r²SCAN": {"a_A": 3.229, "c_A": 5.22}, "PBEsol": {"a_A": 3.233, "c_A": 5.19}, "LDA": {"a_A": 3.211, "c_A": 5.137}, "gap_eV": {"r²SCAN+rVV10": 3.54, "r²SCAN": 3.56, "PBEsol": 3.1, "LDA": 3.08, "HSE06": 4.41}}, "layered hexagonal (held flat)": {"not_found": "In r²SCAN+rVV10 it distorted past our own limit of 0.40 Å rms. It ended 0.93 Å rms from that lattice's sites. That end lies at +392.6 meV per formula unit from the wurtzite phase."}}, "r²SCAN+rVV10_structure_of_the_wurtzite_phase": {"cell_A": [[9.68, 0.0, 0.0], [0.0, 11.178, 0.0], [0.0, 0.0, 10.41]], "fractional_positions": {"Al": "0.9975 0.0087 0.9986; 0.1625 0.2387 0.0104; 0.9961 0.1566 0.2500; 0.9947 0.0013 0.4985; 0.1562 0.2470 0.4971; 0.9981 0.1507 0.7482; 0.1612 0.9278 0.2510; 0.9989 0.4998 0.5112; 0.9955 0.6719 0.7504; 0.1624 0.9208 0.7509; 0.3355 0.1691 0.2612; 0.5070 0.4094 0.2647; 0.5099 0.2464 0.4966; 0.3349 0.4944 0.0213; 0.4988 0.7600 0.9968; 0.5085 0.9240 0.2556; 0.5104 0.7554 0.5019; 0.4999 0.9152 0.7410; 0.8348 0.2397 0.0012; 0.6667 0.1629 0.2549; 0.6724 0.9978 0.5004; 0.8340 0.2354 0.5024; 0.6713 0.1533 0.7437; 0.8291 0.9270 0.2536; 0.6706 0.5060 0.5081; 0.8334 0.7546 0.5131; 0.6689 0.6829 0.7423; 0.8365 0.9221 0.7435", "Sc": "0.1644 0.4028 0.2413; 0.9945 0.4942 0.0068; 0.1650 0.7560 0.9784; 0.1693 0.7563 0.5183; 0.3255 0.9993 0.0123; 0.4956 0.2497 0.0005; 0.3347 0.9987 0.4774; 0.3329 0.1540 0.7368; 0.5009 0.4136 0.7317; 0.3398 0.6801 0.2322; 0.3344 0.5015 0.4787; 0.3506 0.6680 0.7582; 0.6638 0.0002 0.9937; 0.8268 0.4037 0.2673; 0.8303 0.7654 0.9880; 0.6619 0.6764 0.2586", "Y": "0.1753 0.4090 0.7647; 0.0000 0.6814 0.2582; 0.8323 0.4030 0.7336; 0.6563 0.5079 0.9946", "N": "0.9951 0.9994 0.1860; 0.1651 0.2227 0.1917; 0.9958 0.1623 0.4335; 0.1482 0.4096 0.4459; 0.0019 0.9930 0.6820; 0.1502 0.2310 0.6772; 0.0007 0.1687 0.9372; 0.1761 0.4055 0.9878; 0.9894 0.4955 0.2015; 0.1743 0.7777 0.1758; 0.9921 0.6645 0.4697; 0.1466 0.9205 0.4304; 0.0074 0.5160 0.6923; 0.1636 0.7549 0.7232; 0.9914 0.6626 0.9333; 0.1526 0.9345 0.9303; 0.3377 0.0044 0.2239; 0.5019 0.2479 0.2066; 0.3332 0.1847 0.4440; 0.5207 0.4100 0.4485; 0.3303 0.9793 0.6798; 0.5168 0.2352 0.6781; 0.3201 0.1675 0.9384; 0.4716 0.4158 0.9289; 0.3493 0.4921 0.2072; 0.5066 0.7751 0.1755; 0.3468 0.6843 0.4365; 0.5215 0.9118 0.4356; 0.3375 0.5076 0.6725; 0.5128 0.7606 0.6802; 0.3469 0.6553 0.9665; 0.4867 0.9128 0.9237; 0.6657 0.0059 0.1975; 0.8320 0.2312 0.1868; 0.6700 0.1611 0.4384; 0.8325 0.4096 0.4770; 0.6658 0.9932 0.6873; 0.8360 0.2118 0.6793; 0.6728 0.1710 0.9268; 0.8333 0.3966 0.9476; 0.6580 0.4976 0.2085; 0.8201 0.7730 0.1863; 0.6740 0.6693 0.4578; 0.8346 0.9167 0.4419; 0.6608 0.5232 0.6915; 0.8362 0.7591 0.6964; 0.6530 0.6919 0.9225; 0.8446 0.9364 0.9237"}}, "run_times": ["one phase's search with PET-MAD, and its r²SCAN+rVV10 relaxations in our DFT code, 2 runs (96 atoms): 153 to 218 s each on 8 vCPUs (AMD EPYC).", "one phase's r²SCAN+rVV10 relaxations in our DFT code as a clamped film, with starts and steps from PET-MAD (96 atoms): 142 s on 8 vCPUs (AMD EPYC).", "one route's r²SCAN+rVV10 relaxations and elastic bands in our DFT code, with starts and steps from PET-MAD (96 atoms): 3,057 s on 8 vCPUs (Intel Xeon).", "r²SCAN+rVV10 single points in our DFT code, with a search for lower electronic states and Bader charges (96 atoms): 571 s on 8 vCPUs (Intel Xeon).", "the phases, bands and saddle relaxed again in r²SCAN, in our DFT code, with steps from PET-MAD (96 atoms): 3,312 s on 8 vCPUs (Intel Xeon).", "r²SCAN single points in our DFT code, with a search for lower electronic states (96 atoms): 171 s on 8 vCPUs (AMD EPYC 9755).", "the phases, bands and saddle relaxed again in PBEsol, in our DFT code, with steps from PET-MAD (96 atoms): 1,153 s on 8 vCPUs (Intel Xeon).", "PBEsol single points in our DFT code, with a search for lower electronic states (96 atoms): 51 s on 8 vCPUs (AMD EPYC).", "the phases, bands and saddle relaxed again in LDA, in our DFT code, with steps from PET-MAD (96 atoms): 4,104 s on 8 vCPUs (Intel Xeon).", "LDA single points in our DFT code, with a search for lower electronic states (96 atoms): 39 s on 8 vCPUs (Intel Xeon).", "HSE06 single points in our DFT code, with a search for lower electronic states (96 atoms): 38 s on one H100."]}